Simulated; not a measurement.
{"film": "Cu", "face": "Cu(111)", "precursor": "Cu(hfac)2", "co_reactants": ["O3"], "abbreviations": {"Hhfac": "hexafluoroacetylacetone (enol), C5H2O2F6", "hfac": "hexafluoroacetylacetonate, C5HO2F6"}, "about": "A calculated cycle of thermal atomic layer deposition (ALD), in growth on one face of the film itself, so it says nothing of nucleation on another material. Its values are calculated, and use a measurement only where they say so. The precursor and the process may never have been tried, and volatility wasn't calculated. * marks an adsorbed species, (g) a gas and (s) a solid. Formulas show which atoms are joined, and no multiple bonds.", "caveat": "In rev-vdW-DF2's tests of this slab with Cl, CO and an adatom, a finer k-mesh than the energies' moved an energy of adsorption by up to 0.02 eV (1.4%), a wider cell (where the site was the same) by 0.03 eV (2.2%), and more held layers by 0.04 eV (3.0%), where the percentages are of those energies' mean size.", "series": ["Thermal ALD on Cu(111) with O3, in which the metal's precursor changes", "Thermal ALD on Cu(111) from Cu(hfac)2, in which the co-reactant changes", "Thermal ALD from Cu(hfac)2 and O3, in which the film or its face changes"], "conditions": "Cu(hfac)2 at 10 Pa for 2 s, then O3 at 100 Pa for 10 s, each followed by 5 s in vacuum.", "method": {"slab": "The slab was cut from the crystal at rev-vdW-DF2's lattice (a = 3.608 Å), and is 6.2 Å thick, with its lowest 50% of atoms held.", "dft": "Plane-wave PAW DFT in our DFT code. Each adsorbed fragment and each step was calculated alone on a slab about 11 to 14 Å wide. Learned potentials proposed poses and paths, and rev-vdW-DF2 gave the structures and the adsorbates' harmonic vibrations. r²SCAN+rVV10, optB88-vdW and RPBE are single points on those. optB88-vdW is close kin to rev-vdW-DF2, so their agreement shows little. RPBE has no dispersion, and can leave a molecule unbound on those structures, which acts as a false barrier to its landing, so its kinetics means little for bulky precursors.", "network": "The steps were listed by rule: the loss of each ligand, the scissions of small fragments, chosen transfers of H and of ligands, and the ways to volatile products. A step outside that list may be faster. A metal complex or silane that any of our cycles doses is taken only in the pose in which it lands, even where a step makes it on the face. Some have a form that is lower by 0.2 to about 2 eV, so such a step can be far too slow. A larger ligand breaks down only by the one or two routes that a rough search with the learned potential PET-MAD found easiest, and takes H in one order. That choice matters: for one Ru precursor, adding other cycles' carbon fragments cut the growth 7 to 600 times, and the precursor's own deposition thousands of times.", "rates": "Harmonic transition-state theory, on the adsorbates' own modes less a saddle's lowest, with those under 50 cm⁻¹ raised to that, and ideal gases with their full entropy. There's no tunnelling, and equivalent paths count once. Diffusion and a molecule's landing in its adsorbed state are assumed to have no barrier. An atom joins or leaves a solid, with no barrier, as a bare adatom. On a flat face a lone one usually lies well above the solid, so the last ligand may leave more easily at a real step or island. A metal atom can also do so with one of the face's O, as at a kink, and in a further run with one halogen. Either can give etching, which may or may not be real. Where DFT's layers of a compound film's own elements, or of Al or Zn, gather into islands, atoms also pass straight between those and the solids, which can speed etching as well as growth, though a step's values are a lone adatom's. Other atoms first have to leave theirs.", "simulation": "Our own mean-field rate equations, with 15 sites a nm² and nothing fitted to measurements, ran from the clean face for up to 100 cycles. Residues can go on building up for thousands, so even a growth that isn't marked as still changing may later fall, or stop. By-products never return, one with a metal, Si or B but no C or H leaves no faster than its vapour pressure in that functional allows (where it isn't also a reactant, and the calculated solids and 100 Pa of O2 can make it up; RPBE's is often many powers of ten above the others', and can give false etching), and the face keeps its structure. In a cycle, residues stay on top and block the face, and a solid that their chemical potentials favour is only noted. The precursor was also run by itself, on the steps that all its cycles on this face share, and once more with its metal's carbides, nitrides, oxides and phosphides free to grow and one atomic layer of the film within reach. Any carbon of its own can also become graphite, with no barrier, in a third such run, and in no other. In those three its own O, and its N except on a nitride, are crowded as its other fragments are. No other solid has a surface of its own, so the model can miss the growth of an oxide that ends a real window. The cycles ended sooner only where they repeated exactly, or were very slow to integrate. Any others are marked as still changing if their deposit varied by over 5% plus 0.005 atoms a nm² in the last 30, unless they swing. A swing's mean can depend on the time steps. Bare foreign adatoms that are under 1e-20 a site name no solid, unless the face also holds islands of them, or bare carbon chains.", "crowding": "A fragment's binding weakens as in DFT's layers of it, or of one with the same two or more atoms other than H, and steeply beyond the densest, which a small cell can make too sharp for a large ligand. Any other, and NH3, is raised by the layer's spreading pressure times its van der Waals footprint, and if it's volatile by at most its binding. Any attraction in DFT's layers is left out, unless single atoms gather into islands. A gas with a calculated vapour pressure counts as volatile above 1e-4 Pa, a sharp switch that can itself start or stop the growth. Only this cycle's own layers lend their curves, so another cycle on this face may crowd the same fragment differently. A molecule that may lie on top of the layer takes almost no room, so one that evaporates slowly can pile up past a layer. A metal complex's saddle is raised as its reactants are, and any other by the mean of its two sides. There are no hydrogen bonds between unlike species, so NH3 and H2O are hindered too much. In 5678 of our rev-vdW-DF2 calculations of a fragment or a saddle in a layer of another, made after this rule was chosen, the mean rise was 0.52 eV, and 0.80 eV by this rule, whose mean error was 0.50 eV (77% of the rises' mean size). 40% of those layers were of O, CO, Cl or F, and 75% on pure metals. A full layer can jam, since a step's products need their whole size in it, which can give a false lack of growth. Growth can be very sensitive to those sizes: making one residue 7% smaller cut one cycle's a hundredfold, and giving fragments that differ only in H their own sizes, in place of one, moved some onsets by over 200 K, in several functionals alike. The model also assumes that H crowds only H, that bare metal atoms crowd only each other, that a co-reactant's own O, N, halogen, Si, B, Al or Zn species crowd only each other (but for O beside a halide or oxide precursor), and that all the rest crowd each other. In DFT's layers those groups do crowd each other. The assumption stands in for a real layer's defects and for reactions on top of it, so the groups' amounts can add up to more than a real face holds. One further run has a single group. Where a layer was calculated in two cells, and its lone fragment binds more strongly in the wider one than in the narrower, that gain is left out, as is any smaller repulsion."}, "checks_against_measurements": ["This model missed our pass mark against published processes (70% of each outcome right, and temperatures within 50 K, better than guessing their median and 75% in order). So did an earlier version, whose cases guided its changes. It ran at its own doses, on flat faces, and is fitted to no case, but wasn't built blind to any. Growth counted, self-limited or not, at any temperature that the paper tried, unless one foreign solid stayed favoured. The figures are rev-vdW-DF2's. Its new cases are too few for a pass. Of 6 processes that grew the metal, it grew it in 3, but all of those are just old cases with one more dose. In 6 that grew an oxide or a nitride, it grew no metal, but nothing else either. For 7 precursors, its temperatures of decomposition were a mean 219 K from the published ones (42% of the absolute temperature; +162 K with its sign), or 120 K (23%; +40 K) if their carbon can become graphite, against 85 K for guessing their median. Many of the published ones are only upper bounds, and one is disputed. On the old cases, which are no test of the changes, it grew the metal in 19 of the 24 that did (RPBE in 4, and rev-vdW-DF2 in 2 if every adsorbate crowds every other), and wrongly in 3 of the 11 that didn't. It was off by 78 K (16%; +58 K) in 18 lowest reported temperatures of growth, against 47 K for guessing, and by 267 K (50%; +255 K) in 8 of decomposition, or 126 K (24%; +37 K) with graphite, against 86 K. Temperatures outside 50 to 650 °C count as those ends, and without graphite 9 of the 15 precursors didn't decompose below 650 °C. Most of the processes that grew the metal burn the ligands of Ru, Rh or Ir, and none confirms the model's growth from a chloride, or of a silicide or an aluminide.", "The model also missed our pass mark on published processes for Co, Cu, Ni, Pt, W and four nitrides, with no silicide or aluminide among them. They were listed beforehand, but the model was then changed after runs on closely related cycles, and a few weren't calculated. In rev-vdW-DF2 it grew the metal in 13 of 15 that did (7 if every adsorbate crowds every other, and 4 in RPBE), though two of those were only a Cu precursor's own decomposition. The count stayed at 13 until more of nitrogen's steps were added, which made it 14, but that came after these results had been seen, so the gain is no test. It grew the metal in just 2 of 12 more that had been set aside as poorer tests. It grew a conducting nitride in 2 of 10 that did, and only from 450 °C. Of 28 that gave an oxide, another nitride or nothing, it wrongly grew the conductor in 11 (4 with that crowding), and nothing in 14. With O₂ or O₃ as the only co-reactant, all 12 processes of Co, Cu, Ni and W really gave oxides, but it gave the metal in 7. It was off by a mean 122 K (23% of the absolute temperature; +89 K with its sign) in 11 lowest reported temperatures of growth, most of all on the nitrides, against 79 K for guessing their median. In 11 temperatures of decomposition, many only bounds and none on Cu or Ni, it was off by 264 K (51%; +264 K), or 135 K (26%; +84 K) with graphite, against 66 K. Those figures count as 650 °C the 2 that didn't grow below that, and the 7 that didn't decompose (1 with graphite).", "Against the tabulated enthalpies of 26 whole reactions of 12 precursors (halides, carbonyls and RuO₄), for each molecule of precursor, the mean absolute error was 1.57 eV (47% of the mean size) in rev-vdW-DF2, 1.59 (47%) in r²SCAN+rVV10, 1.94 (57%) in optB88-vdW and 1.76 (52%) in RPBE. Every one was too far uphill in every method, so the methods' spread doesn't show this error. VASP repeated three of them in all but RPBE, and was a further 0.05 to 0.36 eV uphill (2% to 13% of the error). In rev-vdW-DF2, 93 differences between them of over 0.3 eV (5.1 on average) were 15% off, and 95% had the right sign. So rev-vdW-DF2 missed our pass mark (0.5 eV and 15%). For 3 that burn two precursors' ligands, the mean absolute error was 5.53 eV (8.9% of the mean size) in rev-vdW-DF2, 4.46 (7.1%) in r²SCAN+rVV10, 5.67 (9.1%) in optB88-vdW and 4.88 (7.8%) in RPBE. So rev-vdW-DF2 missed our pass mark (the same).", "Against 15 barriers of small molecules on Ru, Rh, Ir and NiAl, derived from measurements (three are those of functionals that match molecular beams, one of them RPBE), the mean absolute error was 0.41 eV (46% of the mean size) in rev-vdW-DF2, 0.50 (55%) in r²SCAN+rVV10, 0.35 (39%) in optB88-vdW and 0.16 (18%) in RPBE. On average rev-vdW-DF2 put the 7 from the gas 0.56 eV (77%) too low, the 5 splittings on the surface 0.29 eV (31%) too low and the 3 recombinations 0.28 eV (22%) too high. In rev-vdW-DF2, 29 differences between them of over 0.2 eV (0.87 on average) were 58% off, and 86% had the right sign. So rev-vdW-DF2 missed our pass mark (0.2 eV and 25%, with differences under 50% off and 85% right in sign). RPBE met it. Trends between faces are barely tested. No measured case had a halogen, a precursor or a large ligand, or was on Mo or a silicide.", "Against 9 binding energies of H, O and small molecules on Ru, Rh and Ir, derived from measurements, the mean absolute error was 0.33 eV (29% of the mean size) in rev-vdW-DF2, 0.49 (43%) in r²SCAN+rVV10, 0.33 (29%) in optB88-vdW and 0.29 (25%) in RPBE. In rev-vdW-DF2, all of them were too strong. RPBE's error is mostly that of NH₃ and two alkanes, which it binds too weakly or not at all. In rev-vdW-DF2, 7 differences between them of over 0.2 eV (0.61 on average) were 25% off, and 100% had the right sign. So rev-vdW-DF2 missed our pass mark (0.2 eV and 25%, with differences under 50% off and 85% right in sign). Trends between faces are barely tested. No measured case had a halogen, a precursor or a large ligand, or was on Mo or a compound."], "this_network": {"fragments": 112, "steps": {"with a saddle": 176, "with an estimated top": 2, "dropped, since a fragment of theirs falls apart by itself": 1}, "layers": 12}, "how_steps_are_given": "Each functional's list is the reaction energy and the barrier (electronic, in eV), and log10 of the rate constant per second at 200, 300 and 400 °C. All are for the bare face, and count from reactants that lie apart, so crowding changes them. A rate is the constant times each reactant's coverage, and a landing's is for one site at its dose's pressure. The bonds and the prefactor are rev-vdW-DF2's, and the prefactor goes with the electronic barrier at 300 °C. The lists of fastest steps rank only scissions, chosen transfers and desorption, and not additions or most other reverse steps, which may be faster.", "cycle": {"simulation": "rev-vdW-DF2's at 650 °C", "outcome": "self-limited growth", "its last cycle's balance for each Cu atom, to two figures, without traces but with side reactions, which an endless supply of gas can make huge": "Cu(hfac)2(g) + 1.1e+07 O3(g) → Cu(s) + 2.5 CF4(g) + 3.9 CO2(g) + 3.6 CO(g) + 1.6e+07 O2(g) + 2 HF(g)", "route": "One closed route along that cycle's net flows, for one unit of Cu. Others run beside it, so its net reaction needn't be the balance.", "net": {"reaction": "Cu(hfac)2(g) + 21/4 O3(g) → Cu(s) + 5/2 CF4(g) + 7/4 CO2(g) + 23/4 CO(g) + 21/4 O2(g) + 2 HF(g)", "electronic energy, and free energy at 200, 300 and 400 °C with each gas at 1 bar, in eV": {"rev-vdW-DF2": [-14.6, -23.2, -24.88, -26.53], "r²SCAN+rVV10": [-16.39, -24.99, -26.67, -28.33], "optB88-vdW": [-15.07, -23.67, -25.35, -27.0], "RPBE": [-17.22, -25.82, -27.5, -29.16]}, "agreement": "The functionals agree on the sign at 300 °C, where they differ by up to 2.62 eV, or 10% of its mean size.", "by_other_methods": {"about": "Enthalpy at 298 K, partly from measurement. The gases and the solid's free atoms are in each method, in Gaussians, with rev-vdW-DF2's vibrations. The atoms condense by their elements' measured enthalpies of sublimation (CRC Handbook, 2000), and a compound forms from its elements in rev-vdW-DF2. It has no spin–orbit coupling, whose lowering of a heavy atom would put deposition further downhill. No rate or simulation uses it. Against the tabulated enthalpies of 12 reductions of gaseous halides and oxides by H₂, the mean absolute error was 0.46 eV (20% of the mean size) in ωB97M-V, 0.55 (23%) in ωB97M(2) and 0.35 (15%) in CCSD(T). So ωB97M-V missed our pass mark (0.5 eV and 15%). On the 26 reactions by which the slabs' methods were checked, the mean absolute error was 0.72 eV (21% of the mean size) in ωB97M-V, 0.85 (25%) in ωB97M(2) and 0.32 (9.4%) in CCSD(T). On the 3 that burn ligands, the mean absolute error was 1.68 eV (2.7% of the mean size) in ωB97M-V, 1.68 (2.7%) in ωB97M(2) and 0.32 (2.1%) in CCSD(T) (on the 1 that gave a value). No scored case had Rh or Ir.", "enthalpy_at_25_°C_eV": {"ωB97M-V": -20.38, "ωB97M(2)": -20.63}}}, "doses": [{"dose": "Cu(hfac)2", "sum": "Cu(hfac)2(g) → Cu(s) + 5/2 CF4(g) + 4 CO(g) + 2 HF(g) + 7/4 C2*", "steps": [{"step": "Cu(hfac)2(g) → Cu(hfac)2*", "rev-vdW-DF2": [-1.65, 0.0, 3.6, 3.5, 3.5], "r²SCAN+rVV10": [-2.08, 0.0, 3.6, 3.5, 3.5], "optB88-vdW": [-2.04, 0.0, 3.6, 3.5, 3.5], "RPBE": [0.42, 0.42, -5.9, -4.9, -4.2]}, {"step": "Cu(hfac)2* → Cu(hfac)* + hfac*", "rev-vdW-DF2": [0.04, 0.1, 11.5, 11.7, 11.9], "r²SCAN+rVV10": [-0.01, 0.11, 11.4, 11.6, 11.8], "optB88-vdW": [0.16, 0.16, 11.6, 11.8, 11.9], "RPBE": [-0.17, 0.04, 12.1, 12.2, 12.3], "bonds_at_the_saddle": "Cu–O 2.46 Å", "log10_prefactor": 12.6}, {"step": "Cu(hfac)* → Cu* + hfac*", "rev-vdW-DF2": [0.62, 0.69, 5.7, 7.0, 7.9], "r²SCAN+rVV10": [0.56, 0.67, 5.9, 7.1, 8.0], "optB88-vdW": [0.59, 0.63, 6.4, 7.5, 8.3], "RPBE": [1.07, 1.07, 1.6, 3.6, 5.0], "bonds_at_the_saddle": "Cu–O 3.89 Å", "log10_prefactor": 13.0}, {"step": "hfac* → CF3C(O)CC(CF3)O* + H*", "times": "2", "rev-vdW-DF2": [0.37, 1.15, 1.7, 3.6, 4.9], "r²SCAN+rVV10": [0.22, 1.15, 1.8, 3.6, 4.9], "optB88-vdW": [0.46, 1.26, 0.6, 2.6, 4.1], "RPBE": [0.62, 1.3, 0.2, 2.3, 3.8], "bonds_at_the_saddle": "C–H 1.70 Å", "log10_prefactor": 13.7}, {"step": "CF3C(O)CC(CF3)O* → CF2C(O)CC(CF3)O* + F*", "times": "2", "rev-vdW-DF2": [0.59, 0.94, 3.6, 5.3, 6.5], "r²SCAN+rVV10": [0.36, 0.93, 3.6, 5.3, 6.5], "optB88-vdW": [0.58, 0.91, 3.9, 5.5, 6.7], "RPBE": [0.94, 1.16, 1.2, 3.3, 4.8], "bonds_at_the_saddle": "C–F 1.98 Å", "log10_prefactor": 13.5}, {"step": "CF2C(O)CC(CF3)O* → CF3C(O)CC(CF)O* + F*", "times": "2", "rev-vdW-DF2": [0.03, 0.8, 5.1, 6.5, 7.5], "r²SCAN+rVV10": [-0.21, 0.7, 6.1, 7.3, 8.2], "optB88-vdW": [0.0, 0.75, 5.6, 7.0, 7.9], "RPBE": [0.19, 0.92, 3.8, 5.4, 6.6], "bonds_at_the_saddle": "C–F 2.04 Å", "log10_prefactor": 13.5}, {"step": "CF3C(O)CC(CF)O* → CF2C(O)CC(CF)O* + F*", "times": "2", "rev-vdW-DF2": [0.55, 0.79, 4.9, 6.4, 7.4], "r²SCAN+rVV10": [0.44, 0.79, 5.0, 6.4, 7.4], "optB88-vdW": [0.51, 0.75, 5.4, 6.7, 7.7], "RPBE": [0.67, 0.93, 3.4, 5.1, 6.3], "bonds_at_the_saddle": "C–F 2.06 Å", "log10_prefactor": 13.3}, {"step": "CF2C(O)CC(CF)O* → CF2C(O)CCO* + CF*", "times": "2", "rev-vdW-DF2": [0.09, 0.93, 3.5, 5.2, 6.3], "r²SCAN+rVV10": [0.1, 0.83, 4.5, 6.0, 7.0], "optB88-vdW": [0.05, 0.95, 3.2, 4.9, 6.1], "RPBE": [-0.14, 1.17, 0.9, 3.0, 4.4], "bonds_at_the_saddle": "C–C 2.13 Å", "log10_prefactor": 13.3}, {"step": "CF2C(O)CCO* → CFC(O)CCO* + F*", "times": "2", "rev-vdW-DF2": [-0.16, 0.58, 7.0, 8.1, 8.8], "r²SCAN+rVV10": [-0.4, 0.51, 7.8, 8.8, 9.4], "optB88-vdW": [-0.17, 0.56, 7.3, 8.3, 9.0], "RPBE": [-0.02, 0.69, 5.9, 7.2, 8.1], "bonds_at_the_saddle": "C–F 2.15 Å", "log10_prefactor": 13.2}, {"step": "CFC(O)CCO* → CFCO* + CCO*", "times": "2", "rev-vdW-DF2": [0.15, 0.59, 7.2, 8.3, 9.0], "r²SCAN+rVV10": [-0.03, 0.57, 7.4, 8.4, 9.2], "optB88-vdW": [0.21, 0.58, 7.3, 8.3, 9.1], "RPBE": [0.16, 0.61, 7.0, 8.1, 8.9], "bonds_at_the_saddle": "C–C 2.25 Å", "log10_prefactor": 13.5}, {"step": "CFCO* → CCO* + F*", "times": "2", "rev-vdW-DF2": [-1.49, 0.33, 9.9, 10.5, 11.0], "r²SCAN+rVV10": [-1.73, 0.44, 8.7, 9.6, 10.2], "optB88-vdW": [-1.6, 0.22, 11.0, 11.5, 11.8], "RPBE": [-1.52, 0.25, 10.7, 11.2, 11.6], "bonds_at_the_saddle": "C–F 1.78 Å", "log10_prefactor": 13.4}, {"step": "CCO* → CO* + C*", "times": "4", "rev-vdW-DF2": [1.94, 2.43, -12.3, -7.8, -4.7], "r²SCAN+rVV10": [1.86, 2.45, -12.5, -8.0, -4.9], "optB88-vdW": [2.0, 2.46, -12.5, -8.1, -4.9], "RPBE": [2.12, 2.56, -13.6, -8.9, -5.7], "bonds_at_the_saddle": "C–C 2.06 Å", "log10_prefactor": 13.6}, {"step": "CO* → CO(g)", "times": "4", "rev-vdW-DF2": [0.93, 0.93, 6.4, 7.9, 9.0], "r²SCAN+rVV10": [1.14, 1.14, 4.1, 6.1, 7.4], "optB88-vdW": [0.86, 0.86, 7.1, 8.5, 9.5], "RPBE": [0.47, 0.47, 11.2, 11.9, 12.4], "log10_prefactor": 16.1}, {"step": "2 C* → C2*", "times": "7/4", "note": "Its top isn't a converged saddle, but is held where a learned potential's was.", "rev-vdW-DF2": [-3.13, 0.0, 13.0, 13.1, 13.1], "r²SCAN+rVV10": [-3.19, 0.0, 13.0, 13.1, 13.1], "optB88-vdW": [-3.19, 0.0, 13.0, 13.1, 13.1], "RPBE": [-3.19, 0.0, 13.0, 13.1, 13.1], "log10_prefactor": 13.1}, {"step": "C* + F* → CF*", "times": "1/2", "rev-vdW-DF2": [-0.65, 1.08, 1.9, 3.9, 5.3], "r²SCAN+rVV10": [-0.35, 1.31, -0.6, 1.9, 3.6], "optB88-vdW": [-0.61, 1.09, 1.8, 3.8, 5.2], "RPBE": [-0.87, 0.99, 2.9, 4.7, 6.0], "bonds_at_the_saddle": "C–F 2.08 Å", "log10_prefactor": 13.4}, {"step": "CF* + F* → CF2*", "times": "5/2", "rev-vdW-DF2": [0.32, 1.01, 2.7, 4.6, 5.9], "r²SCAN+rVV10": [0.57, 1.21, 0.6, 2.8, 4.4], "optB88-vdW": [0.33, 0.99, 2.9, 4.8, 6.1], "RPBE": [0.17, 0.96, 3.2, 5.0, 6.3], "bonds_at_the_saddle": "F–C 2.03 Å", "log10_prefactor": 13.5}, {"step": "CF2* + F* → CF3*", "times": "5/2", "rev-vdW-DF2": [-0.24, 0.25, 10.0, 10.5, 10.8], "r²SCAN+rVV10": [-0.04, 0.32, 9.3, 9.9, 10.3], "optB88-vdW": [-0.23, 0.24, 10.2, 10.6, 11.0], "RPBE": [-0.44, 0.2, 10.6, 11.0, 11.2], "bonds_at_the_saddle": "C–F 2.24 Å", "log10_prefactor": 12.7}, {"step": "CF3* + F* → CF4*", "times": "5/2", "rev-vdW-DF2": [-0.23, 1.59, -3.1, -0.1, 2.0], "r²SCAN+rVV10": [0.05, 1.81, -5.4, -2.0, 0.3], "optB88-vdW": [-0.13, 1.61, -3.3, -0.3, 1.8], "RPBE": [-0.73, 1.25, 0.5, 2.9, 4.5], "bonds_at_the_saddle": "F–C 2.14 Å", "log10_prefactor": 13.9}, {"step": "CF4* → CF4(g)", "times": "5/2", "rev-vdW-DF2": [0.13, 0.13, 13.0, 13.1, 13.1], "r²SCAN+rVV10": [0.2, 0.2, 12.9, 13.1, 13.1], "optB88-vdW": [0.2, 0.2, 13.0, 13.1, 13.1], "RPBE": [-0.08, 0.0, 13.0, 13.1, 13.1], "log10_prefactor": 14.3}, {"step": "F* + H* → HF*", "times": "2", "rev-vdW-DF2": [0.23, 1.08, 2.9, 4.8, 6.2], "r²SCAN+rVV10": [0.61, 1.38, -0.3, 2.2, 4.0], "optB88-vdW": [0.25, 1.1, 2.7, 4.7, 6.1], "RPBE": [-0.12, 0.96, 4.2, 5.9, 7.2], "bonds_at_the_saddle": "F–H 1.49 Å", "log10_prefactor": 14.4}, {"step": "HF* → HF(g)", "times": "2", "rev-vdW-DF2": [0.15, 0.15, 11.9, 12.1, 12.2], "r²SCAN+rVV10": [0.2, 0.2, 11.4, 11.6, 11.8], "optB88-vdW": [0.17, 0.17, 11.7, 11.9, 12.0], "RPBE": [0.02, 0.02, 13.0, 13.1, 13.1], "log10_prefactor": 13.4}, {"step": "Cu* → Cu(s)", "reaction_energy_eV": {"rev-vdW-DF2": -0.81, "r²SCAN+rVV10": -0.97, "optB88-vdW": -0.76, "RPBE": -0.7}}]}, {"dose": "O3", "sum": "21/4 O3(g) + 7/4 C2* → 7/4 CO2(g) + 7/4 CO(g) + 21/4 O2(g)", "steps": [{"step": "O3(g) → O3*", "times": "21/4", "rev-vdW-DF2": [-2.43, 0.0, 5.1, 5.0, 5.0], "r²SCAN+rVV10": [-3.0, 0.0, 5.1, 5.0, 5.0], "optB88-vdW": [-2.55, 0.0, 5.1, 5.0, 5.0], "RPBE": [-1.52, 0.0, 5.1, 5.0, 5.0]}, {"step": "O3* → O2* + O*, with no saddle by assumption", "times": "21/4", "note": "Many starts of O3* fell apart as they relaxed on the learned potential PET-MAD, so the simulation lets it split and rejoin with no saddle, beside any path that has one. DFT didn't test that.", "reaction_energy_eV": {"rev-vdW-DF2": -1.63, "r²SCAN+rVV10": -1.96, "optB88-vdW": -1.66, "RPBE": -1.41}}, {"step": "C2* + O* → CCO*", "times": "7/4", "rev-vdW-DF2": [-1.55, 1.54, -3.0, -0.2, 1.8], "r²SCAN+rVV10": [-1.17, 1.84, -6.2, -2.8, -0.4], "optB88-vdW": [-1.55, 1.54, -3.0, -0.2, 1.8], "RPBE": [-2.01, 1.5, -2.5, 0.2, 2.2], "bonds_at_the_saddle": "C–O 1.82 Å", "log10_prefactor": 13.4}, {"step": "CCO* + O* → CC(O)O*", "times": "7/4", "rev-vdW-DF2": [0.86, 1.18, 0.2, 2.4, 3.9], "r²SCAN+rVV10": [1.08, 1.3, -1.1, 1.3, 3.0], "optB88-vdW": [0.9, 1.21, -0.1, 2.1, 3.6], "RPBE": [0.78, 1.28, -0.9, 1.5, 3.1], "bonds_at_the_saddle": "C–O 1.79 Å", "log10_prefactor": 12.8}, {"step": "CC(O)O* → CO2* + C*", "times": "7/4", "rev-vdW-DF2": [0.43, 0.76, 5.6, 7.0, 8.0], "r²SCAN+rVV10": [0.47, 0.78, 5.4, 6.9, 7.9], "optB88-vdW": [0.41, 0.75, 5.7, 7.1, 8.1], "RPBE": [0.1, 0.69, 6.3, 7.6, 8.5], "bonds_at_the_saddle": "C–C 2.13 Å", "log10_prefactor": 13.7}, {"step": "CO2* → CO2(g)", "times": "7/4", "rev-vdW-DF2": [0.14, 0.14, 12.6, 12.7, 12.8], "r²SCAN+rVV10": [0.21, 0.21, 11.9, 12.1, 12.2], "optB88-vdW": [0.19, 0.19, 12.1, 12.3, 12.4], "RPBE": [-0.08, 0.0, 13.0, 13.1, 13.1], "log10_prefactor": 14.0}, {"step": "O2* → O2(g)", "times": "21/4", "rev-vdW-DF2": [0.99, 0.99, 6.3, 8.0, 9.2], "r²SCAN+rVV10": [1.16, 1.16, 4.5, 6.6, 8.0], "optB88-vdW": [1.06, 1.06, 5.6, 7.4, 8.7], "RPBE": [0.18, 0.18, 13.0, 13.1, 13.1], "log10_prefactor": 16.8}, {"step": "C* + O* → CO*", "times": "7/4", "rev-vdW-DF2": [-2.74, 0.99, 3.0, 4.8, 6.1], "r²SCAN+rVV10": [-2.49, 1.15, 1.2, 3.3, 4.8], "optB88-vdW": [-2.74, 0.99, 3.0, 4.8, 6.1], "RPBE": [-3.07, 0.97, 3.2, 5.0, 6.2], "bonds_at_the_saddle": "C–O 2.02 Å", "log10_prefactor": 13.5}, {"step": "CO* → CO(g)", "times": "7/4", "values": "as above"}]}]}, "competing_reactions": {"fastest_steps_of_each_reactant_and_ligand": {"Cu(hfac)2*": [{"step": "Cu(hfac)2* → Cu(hfac)* + hfac*", "values": "as above"}, {"step": "Cu(hfac)2* + O* → Cu(CF3C(O)CC(CF3)O)(hfac)* + OH*", "rev-vdW-DF2": [-0.21, 0.78, 6.2, 7.3, 8.2], "r²SCAN+rVV10": [-0.43, 0.73, 6.7, 7.8, 8.6], "optB88-vdW": [-0.12, 0.82, 5.8, 7.0, 7.9], "RPBE": [0.36, 1.37, -0.1, 2.2, 3.8], "bonds_at_the_saddle": "C–H 1.42 Å, H–O 1.24 Å", "log10_prefactor": 14.2}, {"step": "Cu(hfac)2* + H* → Cu(hfac)* + Hhfac*", "rev-vdW-DF2": [0.15, 5.1, 6.6, 7.7], "r²SCAN+rVV10": [0.53, 1.07, 2.7, 4.6, 6.0], "optB88-vdW": [0.25, 0.87, 4.8, 6.3, 7.4], "RPBE": [-0.54, 0.67, 6.9, 8.1, 8.9], "bonds_at_the_saddle": "Cu–O 2.40 Å, O–H 1.35 Å", "log10_prefactor": 14.0}, {"step": "Cu(hfac)2* → Cu(hfac)2(g)", "rev-vdW-DF2": [1.65, 1.65, 0.3, 3.3, 5.3], "r²SCAN+rVV10": [2.08, 2.08, -4.2, -0.5, 2.1], "optB88-vdW": [2.04, 2.04, -3.8, -0.1, 2.4], "RPBE": [-0.42, 0.0, 13.0, 13.1, 13.1], "log10_prefactor": 17.8}], "O3*": [{"step": "O3* → O2* + O*", "rev-vdW-DF2": [-1.63, 0.03, 12.7, 12.8, 12.8], "r²SCAN+rVV10": [-1.96, 0.07, 12.4, 12.5, 12.6], "optB88-vdW": [-1.66, 0.03, 12.8, 12.8, 12.8], "RPBE": [-1.41, 0.04, 12.6, 12.7, 12.7], "bonds_at_the_saddle": "O–O 1.64 Å", "log10_prefactor": 13.1}, {"step": "O3* → O3(g)", "rev-vdW-DF2": [2.43, 2.43, -8.5, -4.1, -1.1], "r²SCAN+rVV10": [3.0, 3.0, -14.6, -9.1, -5.3], "optB88-vdW": [2.55, 2.55, -9.8, -5.2, -2.0], "RPBE": [1.52, 1.52, 1.2, 3.9, 5.7], "log10_prefactor": 17.2}], "hfac*": [{"step": "hfac* + O* → CF3C(O)CC(CF3)O* + OH*", "rev-vdW-DF2": [-0.19, 0.71, 6.3, 7.3, 8.1], "r²SCAN+rVV10": [-0.28, 0.77, 5.6, 6.7, 7.6], "optB88-vdW": [-0.12, 0.77, 5.6, 6.8, 7.6], "RPBE": [0.05, 0.87, 4.5, 5.9, 6.8], "bonds_at_the_saddle": "C–H 1.35 Å, H–O 1.30 Å", "log10_prefactor": 13.5}, {"step": "hfac* → CF2C(O)CHC(CF3)O* + F*", "rev-vdW-DF2": [0.14, 0.92, 3.3, 4.9, 6.0], "r²SCAN+rVV10": [-0.16, 0.85, 4.0, 5.5, 6.5], "optB88-vdW": [0.12, 0.87, 3.8, 5.3, 6.4], "RPBE": [0.69, 1.33, -1.2, 1.2, 2.9], "bonds_at_the_saddle": "C–F 1.93 Å", "log10_prefactor": 13.0}, {"step": "hfac* → CF3C(O)CC(CF3)O* + H*", "values": "as above"}]}, "the_precursor_alone": {"about": "One dose and purge of the precursor on the clean face at 400 °C, in rev-vdW-DF2's simulation.", "gases_given_off_less_taken_up_per_nm2": {"Cu(hfac)2(g)": -2.0, "HF(g)": 1.2, "Hhfac(g)": 1.1, "C2H2(g)": 0.13, "H2(g)": 0.056, "C2H4(g)": 0.018}, "left_on_each_nm2": {"CF3C(O)CC(CF3)O*": 2.5, "F*": 0.67, "CCO*": 0.62}, "one_of_its_routes": "Cu(hfac)2(g) → Cu(s) + Hhfac(g) + CF3C(O)CC(CF3)O*", "steps": [{"step": "Cu(hfac)2(g) → Cu(hfac)2*", "values": "as above"}, {"step": "Cu(hfac)2* → Cu(hfac)* + hfac*", "values": "as above"}, {"step": "Cu(hfac)* → Cu* + hfac*", "values": "as above"}, {"step": "hfac* → CF3C(O)CC(CF3)O* + H*", "values": "as above"}, {"step": "hfac* + H* → Hhfac*", "rev-vdW-DF2": [0.1, 0.88, 4.4, 6.0, 7.1], "r²SCAN+rVV10": [0.54, 1.17, 1.4, 3.5, 5.0], "optB88-vdW": [0.1, 0.91, 4.1, 5.8, 6.9], "RPBE": [-0.38, 0.68, 6.5, 7.8, 8.6], "bonds_at_the_saddle": "O–H 1.37 Å", "log10_prefactor": 13.7}, {"step": "Hhfac* → Hhfac(g)", "rev-vdW-DF2": [0.47, 0.47, 12.9, 13.1, 13.1], "r²SCAN+rVV10": [0.67, 0.67, 10.7, 11.8, 12.5], "optB88-vdW": [0.66, 0.66, 10.8, 11.9, 12.6], "RPBE": [-0.35, 0.0, 13.0, 13.1, 13.1], "log10_prefactor": 17.2}, {"step": "Cu* → Cu(s)", "values": "as above"}]}, "by_thermodynamics": {"about": "Each reactant's most favourable overall reaction by itself or with the film, whatever its rate, among the calculated solids and this network's gases, by rev-vdW-DF2's free energy at 300 °C.", "Cu(hfac)2": {"reaction": "Cu(hfac)2(g) → Cu(s) + 11/2 C(s) + 5/2 CF4(g) + 2 CO2(g) + 2 HF(g)", "electronic energy, and free energy at 200, 300 and 400 °C with each gas at 1 bar, in eV": {"rev-vdW-DF2": [-4.89, -8.8, -9.55, -10.29], "r²SCAN+rVV10": [-4.57, -8.49, -9.24, -9.98], "optB88-vdW": [-4.75, -8.67, -9.42, -10.16], "RPBE": [-5.14, -9.05, -9.8, -10.54]}, "agreement": "The functionals agree on the sign at 300 °C, where they differ by up to 0.56 eV, or 6% of its mean size."}, "O3": {"reaction": "6 Cu(s) + O3(g) → 3 Cu2O(s)", "electronic energy, and free energy at 200, 300 and 400 °C with each gas at 1 bar, in eV": {"rev-vdW-DF2": [-5.54, -4.78, -4.64, -4.49], "r²SCAN+rVV10": [-6.23, -5.47, -5.32, -5.18], "optB88-vdW": [-6.18, -5.42, -5.28, -5.13], "RPBE": [-4.46, -3.7, -3.56, -3.41]}, "agreement": "The functionals agree on the sign at 300 °C, where they differ by up to 1.76 eV, or 37% of its mean size."}}, "decomposition_in_the_gas": {"method": "Single points in Gaussian bases in our DFT code, on PBE0-D3(BJ) structures, for the single steps that a search with the learned potential OrbMol-v2 found likeliest. Saddles have transition-state theory's rates, and bonds that break without one a ceiling, from rejoining at every collision. The rates are for 10 Pa of the vapour in 100 Pa of N2, and are forward ones alone, so less is lost where the products rejoin. Surfaces, chains and routes of several steps aren't counted, and can be far faster. Against 5 measured rates of silanes' and aluminium alkyls' eliminations at high pressure, the rates were off by a mean factor of 18.1 in ωB97M-V, 19.8 in PBE0-D3(BJ) and 86.0 in r²SCAN-D4. As free-energy barriers, in ωB97M-V, 8 differences between them of over 0.2 eV (0.68 on average) were 29% off, and 100% had the right sign. So ωB97M-V missed our pass mark (tenfold, with differences under 50% off and 85% right in sign). No transition metal's rate was checked, nor the slowing at low pressure. These rates aren't in the simulation.", "Cu(hfac)2": {"fastest_at_400_°C": "Cu(hfac)2 → Cu(hfac) + hfac", "log10 of a ceiling on the calculated channels' forward rate per second at 200, 300 and 400 °C": {"ωB97M-V": [-12.0, -6.1, -2.0], "PBE0-D3(BJ)": [-12.3, -6.5, -2.4], "r²SCAN-D4": [-9.9, -5.6, -2.3], "ωB97M(2)": [-8.6, -3.4, 0.3]}}, "O3": {"fastest_at_400_°C": "O3 → O2 + O", "log10 of a ceiling on the calculated channels' forward rate per second at 200, 300 and 400 °C": {"ωB97M-V": [0.5, 1.8, 2.7], "PBE0-D3(BJ)": [0.5, 1.8, 2.7], "r²SCAN-D4": [-1.4, 0.2, 1.4], "ωB97M(2)": [0.3, 1.6, 2.5], "CCSD(T)": [-1.6, 0.1, 1.3]}}}}, "simulated_growth": {"about": "Simulated every 25 °C. Growth is the metal's atoms a nm² in the last cycle, and counts from 0.15. It's unlimited, as in chemical vapour deposition, if it's over 30 or if a dose of the precursor by itself still deposits over a quarter as much after 200 to 1,900 s of it, on the shared steps, which lack any traps or routes that this cycle's add. That deposit may then still be changing, by tenfold or more. What one reactant deposits otherwise is named at about that share, and etching is a net loss of the metal. Such rates assume an endless supply of gas. Self-limited growth needn't be saturated, since the cycle may clear the residues that stop a reactant by itself. A window is where growth is self-limited, the metal's share of the deposit is within 9 at.% of the film's, the precursor doesn't go on depositing with its residues, and no foreign solid is named. One is named only if it's favoured at the end of every dose (in unlimited growth, of the precursor's), among the elements and the incomplete set of compounds, nearly all binary, that were calculated. The face also has to hold over one atom a nm² of each of its foreign elements, even if only in whole ligands, so a solid may be favoured within a window too. Of several, the one that gains most for each of its atoms is named, though another may be more stable. Where the cycles swing, and no solid passes that test in all of them, one that passes it in over half of them is named. Wherever growth passed those tests as self-limited, up to five cycles were also run with the precursor's dose 100 times as long, and likewise with that of any co-reactant with Al or Zn. The precursor's part of a deposit is its metal, and that co-reactant's is all the rest. Unless that part was then under 4.5 atoms a nm², or under 7.5 times the usual growth, whole runs followed with the dose 10 and 100 times as long, and one that swings gives its mean. A rise from one length to the next is steep if each usual dose's length adds over 0.15 atoms a nm², and over a quarter of the usual growth. Growth doesn't count as self-limited where that part passes 45 atoms a nm² (80 for the precursor on a metal, with a co-reactant of Si or B, or with one of Al or Zn where the precursor alone deposits under 0.15) with or after a steep rise, even if it then levels off. Where the hundredfold dose gave under 45, but over 13.5 and over 22.5 times the usual growth, a dose 1,000 times as long was run too, which counts only if its own rise is steep. All those runs start from the clean face, which a longer dose can poison sooner, so a rise can be missed. The amounts are given up to 400 °C, and not for the further runs. All four functionals put every checked deposition from a halide, a carbonyl or RuO4 too far uphill, by about half of its enthalpy's mean size, so a lack of growth, or etching, may be false even where they agree.", "doubt": "With O2 or O3 alone, all 12 checked published processes of Co, Cu, Ni and W gave oxides, which can't grow in these cycles, so the growth of metallic Cu is probably false. As the precursor lands, a ligand already lets go of much of its hold on the metal, so its binding includes that, and its first barriers aren't those of the whole molecule. Whether a search finds such a form is partly chance, and can make similar precursors' binding differ by over 2 eV. The precursor's carbon has no sink in the model's main runs, so any that stays shuts the face, and limits the growth by assumption. A lack of deposition by the precursor alone, or a window's upper end, is therefore no sign that it's stable. In the other limit, if its carbon can also become graphite with no barrier, which may be too easy, the precursor alone still stops up to 650 °C in rev-vdW-DF2. Other residues, or fragments that don't reach bare C, can still shut the face, so that is no sign of stability either. CuO leaves as fast as its vapour pressure in the model allows at 600 to 650 °C in RPBE. That rate is an upper bound, and the pressure can be several powers of ten off, so any etching, onset or end of growth there is unsure. Near or below the simulated amounts of O*, DFT's layers rebuild the face or react, so their saturation is unsure, and a real face may go on reacting.", "rev-vdW-DF2": {"outcomes": {"50 to 75 °C": "no growth of Cu, with solid CuO favoured", "100 to 425 °C": "no growth of Cu, with solid C favoured", "450 to 600 °C": "no growth of Cu, with solid CuF2 favoured", "625 °C": "no growth of Cu", "650 °C": "self-limited growth"}, "°C": [100, 150, 200, 250, 300, 350, 400], "Cu in a cycle": [0, 0, 0, 0, 0, 0, 0], "Cu from the precursor alone, with no sink for its carbon": [0, 0, 0, 0, 0, 0, 0], "Cu from the precursor alone, if its residues can form solids, and its carbon graphite, with no barrier": [0, 0, 0, 0, 0, 0, 0], "C left in broken ligands by its first dose": [3.1, 10, 14, 14, 14, 14, 14], "at_400_°C_where_the_cycles_give_no_growth": {"left_on_each_nm2": {"F*": 8.7, "O*": 7.7, "CF3C(O)CC(CF3)O*": 1.1}}}, "r²SCAN+rVV10": {"outcomes": {"50 to 75 °C": "no growth of Cu, with solid CuO favoured", "100 to 125 °C": "no growth of Cu, with solid C favoured", "150 °C": "no growth of Cu, with solid CuO favoured", "175 to 375 °C": "no growth of Cu, with solid C favoured", "400 to 575 °C": "no growth of Cu, with solid CuF2 favoured", "600 to 650 °C": "no growth of Cu"}, "°C": [100, 150, 200, 250, 300, 350, 400], "Cu in a cycle": [0, 0, 0, 0, 0, 0, 0], "Cu from the precursor alone, with no sink for its carbon": [0, 0, 0, 0, 0, 0, 0], "Cu from the precursor alone, if its residues can form solids, and its carbon graphite, with no barrier": [0, 0, 0, 0, 0, 0, 0], "C left in broken ligands by its first dose": [3.9, 11, 14, 14, 12, 11, 10], "at_400_°C_where_the_cycles_give_no_growth": {"left_on_each_nm2": {"F*": 12, "O*": 8.9, "CF3C(O)CC(CF3)O*": 0.067}}}, "optB88-vdW": {"outcomes": {"50 to 125 °C": "no growth of Cu, with solid CuO favoured", "150 to 450 °C": "no growth of Cu, with solid C favoured", "475 to 600 °C": "no growth of Cu, with solid CuF2 favoured", "625 to 650 °C": "no growth of Cu"}, "°C": [100, 150, 200, 250, 300, 350, 400], "Cu in a cycle": [0, 0, 0, 0, 0, 0, 0], "Cu from the precursor alone, with no sink for its carbon": [0, 0, 0, 0, 0, 0, 0], "Cu from the precursor alone, if its residues can form solids, and its carbon graphite, with no barrier": [0, 0, 0, 0, 0, 0, 0], "C left in broken ligands by its first dose": [0.4, 4.8, 12, 14, 14, 14, 13], "at_400_°C_where_the_cycles_give_no_growth": {"left_on_each_nm2": {"F*": 8.9, "O*": 8.2, "CF3C(O)CC(CF3)O*": 0.95}}}, "RPBE": {"outcomes": {"50 to 250 °C": "no growth of Cu, with solid CuO favoured", "275 to 375 °C": "no growth of Cu, with solid Cu2O favoured", "400 to 600 °C": "no growth of Cu", "625 to 650 °C": "etching"}, "°C": [100, 150, 200, 250, 300, 350, 400], "Cu in a cycle": [0, 0, 0, 0, 0, 0, 0], "Cu from the precursor alone, with no sink for its carbon": [0, 0, 0, 0, 0, 0, 0], "Cu from the precursor alone, if its residues can form solids, and its carbon graphite, with no barrier": [0, 0, 0, 0, 0, 0, 0], "C left in broken ligands by its first dose": [0, 0, 0, 0, 0, 0, 0], "at_400_°C_where_the_cycles_give_no_growth": {"left_on_each_nm2": {"O*": 6.7, "F*": 0.21}, "most_limiting_step": "Cu(hfac)2* → Cu(hfac)* + hfac*, in the dose and purge of Cu(hfac)2. Its barrier on the bare face is 0.04 eV. Made ten times faster both ways, it raises the growth a few cycles later from 0.00019 to 0.00087, the most of 47 tried that pile up no residue. Over the last 20 of 200 more cycles the mean growth is 0.00049 with that haste, and 0.00015 without."}}, "rev-vdW-DF2, if every adsorbate crowds every other": {"50 to 375 °C": "no growth of Cu, with solid CuO favoured", "400 °C": "no growth of Cu, with solid CuF2 favoured", "425 to 475 °C": "no growth of Cu, with solid Cu2O favoured", "500 to 550 °C": "no growth of Cu", "575 to 600 °C": "self-limited growth, with solid C favoured", "625 to 650 °C": "self-limited growth"}}, "one_simulated_cycle": {"about": "Cycle 8 of rev-vdW-DF2's simulation at 650 °C, on each nm². Only the largest amounts are given.", "doses": [{"dose": "Cu(hfac)2", "gases_given_off_less_taken_up": {"CO(g)": 3.5, "CF4(g)": 2.8, "CO2(g)": 2.4, "HF(g)": 2.3, "Cu(hfac)2(g)": -1.1, "CF2O(g)": 0.03}, "left_after_its_purge": {"F*": 1.6, "C2*": 0.97, "CF3C(O)CCO*": 0.1, "CCO*": 0.09}}, {"dose": "O3", "gases_given_off_less_taken_up": {"O2(g)": 19000000, "O3(g)": -12000000, "CO2(g)": 1.9, "CO(g)": 0.64}, "left_after_its_purge": {"O*": 4.1, "F*": 2.0}}]}, "simulated_window_up_to_400_°C": {"rev-vdW-DF2": "none", "r²SCAN+rVV10": "none", "optB88-vdW": "none", "RPBE": "none", "agreement": "No functional has one.", "rev-vdW-DF2, if every adsorbate crowds every other": "none", "solids_within_a_cycle": "At 650 °C rev-vdW-DF2 favours solid C after Cu(hfac)2, by 1.21 eV an atom; and CuO after O3, by 0.49 eV an atom. The model keeps such atoms on top, for another dose to remove, so a real film may be less pure, or that solid."}}